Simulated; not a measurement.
{"formula": "Ca2BiFeO6", "space_group": "C2/m", "property": "quasiparticle band gap", "method": {"name": "G₀W₀ from r²SCAN, without phonons or spin–orbit coupling", "program": "VASP 6.6.1", "known_error": "In our tests on 16 magnetic insulators of 3d metals, G₀W₀ from r²SCAN missed the measured gap, mostly an optical one, by 0.35 eV on average and by 1.1 at worst, and was usually too narrow."}, "notes": ["The d orbitals of Fe are filled as in the ground state, but neither r²SCAN nor G₀W₀ has a U.", "Whether the gap is direct is judged in the zone of the magnetic cell, which is twice as large as the crystal's primitive cell and folds its bands.", "Spin–orbit coupling on Bi can narrow the gap by tenths of an eV or more where its p or d states form a band edge, above all a degenerate one.", "VASP gives the quasiparticle levels, in the ground state's magnetic order, and our own scripts extrapolate them in k-points and basis and interpolate them between k-points.", "The remaining notes are on the crystal's structure and ground state.", "r²SCAN+U can choose the wrong magnetic order, or give one to a crystal that really has none."], "structure": {"cell": {"a": 9.647, "b": 5.623, "c": 5.609, "beta": 124.72}, "sites": [["Ca", "4i", 0.2482, 0, 0.7254], ["Bi", "2a", 0, 0, 0], ["Fe", "2d", 0, 0.5, 0.5], ["O", "4i", 0.255, 0, 0.1455], ["O", "8j", 0.0616, 0.255, 0.3178]], "relaxed_in": "r²SCAN+U (U = 2.5 eV on Fe)", "starting_structure": "a calculated one from the Alexandria database"}, "values": {"band_gap_eV": 1.73, "gap_type": "indirect", "least_direct_gap_eV": 1.93, "numerical_error_eV": 0.19, "band_gap_with_spin_orbit_eV": null, "band_gap_in_r²SCAN_eV": 0.7, "quasiparticle_weight_at_valence_top": 0.67, "quasiparticle_weight_at_conduction_bottom": 0.7}, "ground_state": {"method": "r²SCAN+U", "program": "our DFT code", "energy_above_hull_meV_per_atom": 19, "band_gap_eV": 1.34, "band_gap_with_spin_orbit_eV": 1.35, "magnetic_order": "antiferromagnetic"}, "notes_on_the_results": {"notes": ["By their charge within the atoms' spheres, the states at the top are 54% O p and 31% Fe d, and those at the bottom 41% Fe d, 26% O p and 17% Bi s. In these runs r²SCAN's own gap is 0.70 eV. The electrons' permittivity ε∞, in the RPA on r²SCAN's orbitals, is 6.3 on the finest mesh, and 6.8 on the one before. The quasiparticles' weights Z are 0.67 at the top and 0.70 at the bottom.", "Convergence: meshes of 2, 8 and 12 k-points, with the screening and the empty bands cut off at 100 eV, put the two edge states 1.88 eV apart. Extrapolating the mesh changes that by +0.05 eV, and extrapolating the basis by −0.21 eV. These steps are numerical, and only their sum is G₀W₀'s gap. The basis's effect was found by G₀W₀ from r²SCAN+U on a coarse mesh, in the chemical cell with parallel spins, with cutoffs of up to 400 eV, and carried to these states by a fit on their orbitals. The gap's numerical error is about ±0.19 eV, mostly from the basis.", "With spin–orbit coupling and the spins along c, the gap is 1.73 eV. The shifts are those of like states in PBEsol+U, at the edges' k-points and others near them in energy. They are found in a fixed potential, so any reordering of the d orbitals is left out. Self-consistent r²SCAN+U was tried first, but didn't finish, or didn't reach this state or find its like levels. These values with the coupling are unsure, since on Bi the coupling may be strong enough to reorder a shell or to bring another level to the gap, which such shifts would miss."]}, "run_times": {"this_property": ["Our DFT code, r²SCAN+U single point with band energies (20 atoms, 150 k-points, bands at 5 k-points, spin-polarised): 32 s on 16 vCPUs (Intel Xeon)."]}}